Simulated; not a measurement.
{"formula": "CaMgSe2", "space_group": "Cmcm", "property": "spin–orbit splittings at the band edges", "method": {"name": "r²SCAN with spin–orbit coupling", "program": "dft", "known_error": "In our tests on 11 semiconductors with no atom heavier than tellurium, r²SCAN's split-off energies were typically 5% under the measured ones (in Carrier and Wei, arXiv:cond-mat/0403409), while its gaps are usually too narrow, and its spin splittings have had only one test against measurement (Sakano et al., arXiv:1205.3005)."}, "notes": ["The bands, and so the gap, were made self-consistent with spin–orbit coupling, with no atom moved.", "The crystal has an inversion, which with time reversal keeps every level twofold, so no band's spins are split.", "Coordinates of k are in the reciprocal axes of the conventional cell.", "The remaining notes are on the crystal's structure and ground state.", "The gap in r²SCAN+rVV10 is typically 20 to 30% too narrow, by our tests."], "values": {"r²SCAN_gap_without_the_coupling_eV": 2.98, "r²SCAN_gap_with_the_coupling_eV": 2.93, "valence_top_at": "Γ", "conduction_bottom_at": "near k = (0, 0.17, 0)", "valence_spin_splitting_meV": 0, "valence_spin_splitting_coefficient_α_eV_Å": 0, "conduction_spin_splitting_meV": 0, "conduction_spin_splitting_coefficient_α_eV_Å": 0}, "structure": {"cell": {"a": 4.222, "b": 16.557, "c": 5.758}, "sites": [["Ca", "4c", 0, 0.1847, 0.25], ["Mg", "4c", 0, 0.4188, 0.25], ["Se", "4c", 0, 0.5717, 0.25], ["Se", "4c", 0, 0.8181, 0.25]], "relaxed_in": "r²SCAN+rVV10", "starting_structure": "a calculated one from the Alexandria database"}, "ground_state": {"method": "r²SCAN+rVV10", "program": "dft", "energy_above_hull_meV_per_atom": 92, "magnetic_order": "none"}, "notes_on_the_results": {"notes": ["Without the coupling, neither edge is a threefold level that lies clear of the other bands, so no split-off energy is given.", "The remaining notes are on the crystal's structure and ground state.", "The crystal's relaxation began in space group Pnma with 16 atoms in the primitive cell, and ended within 0.03 Å of the higher symmetry of space group Cmcm."]}, "run_times": {"this_property": ["r²SCAN single point, 2 runs (8 atoms): 7 s (48 k-points) and 11 s (216 k-points) on 4 vCPUs (AMD EPYC).", "r²SCAN single point with band energies, 3 runs (8 atoms, 48 k-points): from 5 s (bands at 7 k-points) to 14 s (bands at 62 k-points) on 4 vCPUs (AMD EPYC), summing to 26 s.", "r²SCAN+SOC single point with band energies (8 atoms, 48 k-points, with a search for the band edges over many further k-points): 8 s on 16 vCPUs (AMD EPYC).", "Together these used 5.1 vCPU-minutes."]}}